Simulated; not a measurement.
{"formula": "Ag5Br4Cl2", "space_group": "C2/m", "property": "Bader charges", "method": {"name": "r²SCAN+rVV10, with Bader's analysis of the density", "program": "our DFT code", "known_error": "In our tests on over 100 crystals, our DFT code's and VASP's mean charges of an element differed by 0.01 e in the median, and by about 0.3 e at most, in perchlorates, where our DFT code's match a calculation with all the electrons."}, "notes": ["Sites are numbered by element in the order of the structure's list, and are given only where an element's atoms differ by 0.05 e or more.", "A Bader charge is not an oxidation state: in a salt it's usually smaller, and in an alloy it also counts how the atoms share the space.", "Our own script averages the atoms' charges, and gives any maximum of the density on a bond between two like atoms of a non-metal or metalloid to those atoms.", "Electrons between the atoms, as in an electride, count as an atom's unless the density has a maximum there."], "caution": "The crystal's structure or ground state is in some doubt; see the notes after the results.", "structure": {"cell": {"a": 7.201, "b": 3.965, "c": 19.322, "beta": 88.59}, "sites": [["Ag", "2a", 0, 0, 0], ["Ag", "4i", 0.1655, 0, 0.6392], ["Ag", "4i", 0.2972, 0, 0.1563], ["Br", "4i", 0.0478, 0, 0.7684], ["Br", "4i", 0.169, 0, 0.4233], ["Cl", "4i", 0.3435, 0, 0.9256]], "relaxed_in": "r²SCAN+rVV10", "starting_structure": "a calculated one from the Alexandria database"}, "values": {"mean_charges_e": {"Ag": 0.58, "Br": -0.42, "Cl": -0.6}, "charges_of_unlike_sites_e": {"Ag1": 0.64, "Ag2": 0.53, "Ag3": 0.59, "Br1": -0.46, "Br2": -0.38}, "mean_basin_volumes_Å3": {"Ag": 20.4, "Br": 31.8, "Cl": 23.2}}, "ground_state": {"method": "r²SCAN+rVV10", "program": "our DFT code", "energy_above_hull_meV_per_atom": 52, "magnetic_order": "none"}, "notes_on_the_results": {"notes": ["The remaining notes are on the crystal's structure and ground state.", "The crystal's relaxation moved far from the starting structure.", "By the formula's charges, there are holes on its Ag or its anions, which r²SCAN+rVV10 may spread too far. So the real crystal may have moments or a gap, as most other salts with such holes do in our calculations."]}, "run_times": {"this_property": ["Our DFT code, r²SCAN+rVV10 single point with Bader charges (11 atoms, 392 k-points): 32 s on 16 vCPUs (Intel Xeon)."]}}